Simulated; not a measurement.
{"formula": "VFe6Ge", "space_group": "P4/mmm", "property": "relaxed structure and formation energy", "method": {"name": "r²SCAN", "program": "dft", "known_error": "On magnetic metals in our tests, it missed measured formation enthalpies by 0.08 eV per atom and volumes by 2% on average. Its competing phases and elements may have used any of our builds. Put on one zero, their energies agreed within 0.13 meV per atom in nine of ten, but about one magnetic run in fifty ended in another state."}, "notes": ["A learned potential took the relaxation's first steps, and DFT finished it. No distortion of lower symmetry was looked for, except any that an order of spins or orbitals brings, so the crystal may be unstable against one.", "The hull is built from a list of measured and predicted phases of these elements, in the same method. Most of those were relaxed by a learned potential and then loosely by DFT, which in a few left the potential's cell as it was.", "In our tests the cohesive energies of 22 transition metals missed by 0.4 eV per atom on average, and a compound carries its elements' errors in proportion.", "The states at the Fermi level are averaged over about 0.1 eV.", "A label such as Fe1 counts that element's sites, in the structure's order.", "The formation energy is relative to bcc V, ferromagnetic bcc Fe and diamond Ge.", "Our list of phases has no other structure of this formula, so none was compared.", "r²SCAN puts the magnetic metals Cr, Fe and Co too low in energy beside many of their compounds, so one that has been made can seem unstable, most of all where that element is among its competing phases. In our tests, the formation energies of CoSb, Co₂P, Zr₂Co, HfCo₂, FeGe, FeSi and Cr₃Si lay about 0.1 to 0.2 eV per atom above measured ones, but those of Pt's alloys with Cr or Fe (CrPt₃, FePt, FePt₃ and Fe₃Pt) lay about as far below.", "r²SCAN can give a metal moments that are too large, or that the real one lacks, and can choose the wrong order."], "structure": {"cell": {"a": 4.087, "c": 5.755}, "sites": [["V", "1a", 0, 0, 0], ["Fe", "1b", 0, 0, 0.5], ["Fe", "1c", 0.5, 0.5, 0], ["Fe", "4i", 0, 0.5, 0.2465], ["Ge", "1d", 0.5, 0.5, 0.5]], "relaxed_in": "r²SCAN", "before_relaxation": {"source": "a calculated one from the Open Quantum Materials Database", "space_group": "P4/mmm", "cell": {"a": 4.012, "c": 5.784}, "sites": [["V", "1a", 0, 0, 0], ["Fe", "1b", 0, 0, 0.5], ["Fe", "1c", 0.5, 0.5, 0], ["Fe", "4i", 0, 0.5, 0.2453], ["Ge", "1d", 0.5, 0.5, 0.5]]}}, "values": {"formation_energy_eV_per_atom": -0.068, "energy_above_hull_meV_per_atom": 48, "cohesive_energy_eV_per_atom": 4.64, "band_gap_eV": 0.0, "states_at_fermi_level_per_eV_per_atom": 0.78, "unenhanced_sommerfeld_coefficient_mJ_per_K2_per_mol_of_atoms": 1.85, "density_g_per_cm3": 7.92, "volume_Å3_per_atom": 12.01, "magnetic_order": "ferrimagnetic", "kind_of_order_is_decided_in_this_method": true, "net_moment_μB_per_formula_unit": 12.67, "dimensions_of_bonding": 3, "is_polar": false, "nearest_neighbours_Å": {"Fe–Fe": 2.49, "V–Fe": 2.49, "Fe–Ge": 2.51}, "neighbours": {"V": "14 Fe (8 at 2.49, 2 at 2.88 and 4 at 2.89 Å)", "Fe1": "8 Fe at 2.51 Å, 2 V at 2.88 Å and 4 Ge at 2.89 Å", "Fe2": "8 Fe at 2.49 Å, 2 Ge at 2.88 Å and 4 V at 2.89 Å", "Fe3": "2 V at 2.49 Å, 10 Fe (4 at 2.49 to 2.51 and 6 at 2.84 to 2.92 Å) and 2 Ge at 2.51 Å", "Ge": "14 Fe (8 at 2.51, 2 at 2.88 and 4 at 2.89 Å)"}, "lowest_mixture_of_other_formulas": [{"formula": "Fe9Ge", "space_group": "C2/m", "share_of_atoms": 0.645, "formation_energy_eV_per_atom": -0.05, "structure_is_by_analogy": true}, {"formula": "VFe7", "space_group": "I4/mmm", "share_of_atoms": 0.194, "formation_energy_eV_per_atom": -0.08, "structure_is_from": "our own calculations"}, {"formula": "V5Ge3", "space_group": "I4/mcm", "share_of_atoms": 0.161, "formation_energy_eV_per_atom": -0.422, "structure_is_from": "the Materials Project"}], "energy_above_that_mixture_meV_per_atom": 48}, "notes_on_the_results": {"notes": ["The relaxed crystal is itself among the listed phases, one from OQMD."]}, "run_times": {"relaxation_and_ground_state": ["The learned potential PET-OMat, first guess at the structure, which DFT may not use (8 atoms): 9 s on 4 vCPUs (AMD EPYC).", "r²SCAN single point, 2 runs (8 atoms, spin-polarised): 19 s (96 k-points) and 38 s (490 k-points, light settings) on 4 vCPUs (AMD EPYC).", "r²SCAN relaxation, 3 runs (8 atoms, spin-polarised): from 12 s (392 k-points, 6 steps) to 22 s (864 k-points, 6 steps) on 16 vCPUs (AMD EPYC), summing to 55 s.", "r²SCAN single point, 30 runs: from 9 s (8 atoms, 490 k-points, light settings) to 69 s (8 atoms, 490 k-points, spin-polarised, light settings) on 4 vCPUs (AMD EPYC), summing to 14 min.", "r²SCAN single point, 7 runs (spin-polarised): from 10 s (16 atoms, 250 k-points, light settings) to 18 s (16 atoms, 245 k-points, light settings) on 16 vCPUs (AMD EPYC), summing to 97 s.", "r²SCAN single point with band energies (8 atoms, 864 k-points, bands at 205 k-points, spin-polarised): 16 s on 16 vCPUs (AMD EPYC).", "Together these used 1.7 vCPU-hours."]}}